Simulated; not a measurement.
{"formula": "CaSeO3", "space_group": "P2_1/c", "property": "Seebeck coefficient against doping and temperature", "of": {"carriers": "holes"}, "method": {"name": "Boltzmann equation at a constant relaxation time, on HSE06's bands with spin–orbit coupling, as our own script fitted them to its levels and r²SCAN's", "program": "The DFT code and BoltzTraP2 26.3.1"}, "notes": ["BoltzTraP2 interpolated the bands from 257 k-points that symmetry leaves distinct, and misses further points near the edges by about 1 meV.", "Each mass is that of one parabolic band with as many holes and the same conductivity or Seebeck coefficient.", "The values without an axis are for grains of all orientations side by side. In so low a symmetry the axes are the conductivity's principal ones, which are found anew at each doping and temperature.", "While one sign of carrier conducts, the coefficient depends on how the relaxation time changes with energy, and not on its length. The second set of values has scattering in proportion to the density of states, which in doped crystals missed measurements by more, nearly always falling short, and sometimes had the wrong sign.", "Doping only moves the Fermi level in the static crystal's bands, which is crude at 10²¹ per cm³. Phonon drag and polarons are left out, and whether the crystal can be so doped or so heated isn't calculated.", "The remaining notes are on the crystal's structure and ground state.", "The gap in r²SCAN is typically 20 to 30% too narrow, by our tests."], "caution": "Some of these results are doubtful; see the notes after them.", "values": {"net_doping_per_cm3": [1e+18, 1e+19, 1e+20, 1e+21], "seebeck_coefficient_microvolt_per_K": {"300 K": [750, 552, 354, 164], "600 K": [810, 612, 414, 215], "900 K": [831, 632, 434, 233]}, "seebeck_coefficient_with_scattering_by_density_of_states_microvolt_per_K": {"300 K": [710, 512, 316, 146], "600 K": [808, 610, 412, 222], "900 K": [841, 642, 444, 246]}, "seebeck_coefficient_by_axis_microvolt_per_K": {"best conducting": {"300 K": [767, 569, 371, 180], "600 K": [824, 626, 427, 228], "900 K": [840, 642, 443, 241]}, "second": {"300 K": [720, 521, 323, 126], "600 K": [765, 566, 368, 166], "900 K": [790, 591, 392, 192]}, "third": {"300 K": [715, 517, 319, 130], "600 K": [776, 577, 379, 182], "900 K": [806, 608, 410, 211]}}, "conductivity_over_relaxation_time_1e18_per_ohm_m_s": {"300 K": [0.0067, 0.067, 0.67, 6.4], "600 K": [0.0059, 0.059, 0.59, 5.7], "900 K": [0.0053, 0.053, 0.53, 5.2]}, "conductivity_over_relaxation_time_by_axis_1e18_per_ohm_m_s": {"best conducting": {"300 K": [0.013, 0.13, 1.3, 13], "600 K": [0.013, 0.13, 1.3, 13], "900 K": [0.013, 0.13, 1.3, 13]}, "second": {"300 K": [0.004, 0.04, 0.39, 3.3], "600 K": [0.0026, 0.026, 0.25, 2.2], "900 K": [0.0019, 0.019, 0.18, 1.7]}, "third": {"300 K": [0.0029, 0.029, 0.28, 2.3], "600 K": [0.0019, 0.019, 0.19, 1.7], "900 K": [0.0015, 0.015, 0.15, 1.4]}}, "fermi_level_below_the_valence_band_top_eV": {"300 K": [-0.16, -0.1, -0.04, 0.03], "600 K": [-0.38, -0.26, -0.14, -0.01], "900 K": [-0.61, -0.43, -0.25, -0.06]}, "conductivity_mass_in_electron_masses": {"300 K": [4.2, 4.2, 4.2, 4.4], "600 K": [4.7, 4.7, 4.8, 4.9], "900 K": [5.3, 5.3, 5.3, 5.4]}, "seebeck_mass_in_electron_masses": {"300 K": [7.3, 7.3, 7.3, 7.0], "600 K": [5.8, 5.8, 5.8, 5.5], "900 K": [4.5, 4.5, 4.5, 4.2]}, "highest_power_factor_over_relaxation_time_1e10_W_per_m_K2_s": {"300 K": 17, "600 K": 27, "900 K": 28}, "doping_at_that_power_factor_per_cm3": {"300 K": 1e+21, "600 K": 1e+21, "900 K": 1e+21}, "seebeck_coefficient_at_that_power_factor_microvolt_per_K": {"300 K": 164, "600 K": 215, "900 K": 233}, "gap_of_these_bands_eV": 5.82}, "structure": {"cell": {"a": 6.4, "b": 6.795, "c": 8.184, "beta": 127.21}, "sites": [["Ca", "4e", 0.1502, 0.1282, 0.3757], ["Se", "4e", 0.3548, 0.6624, 0.5976], ["O", "4e", 0.0862, 0.6853, 0.9812], ["O", "4e", 0.2108, 0.028, 0.9307], ["O", "4e", 0.3972, 0.5837, 0.8129]], "relaxed_in": "r²SCAN", "starting_structure": "a calculated one from the Materials Project"}, "ground_state": {"method": "r²SCAN", "program": "dft", "energy_above_hull_meV_per_atom": 0, "magnetic_order": "none"}, "notes_on_the_results": {"notes": ["The bands are r²SCAN's, corrected by a fit to HSE06's own levels at 38 k-points. Near the edges the fit misses a point that is left out of it by about 1 meV, on average.", "The bands have a gap of 5.82 eV, against a gap of 4.81 eV in r²SCAN with spin–orbit coupling.", "Within 0.3 eV of their top, the valence bands have maxima at the zone-boundary point k = (0.5, 0.5, −0.5) (one valley, shared by 2 bands). Here k is in the reciprocal axes of the conventional cell. Valleys with a barrier of under 15 meV between them count as one.", "The highest power factor is sought among the dopings of 10¹⁷ to 10²¹ per cm³ that give the coefficient the carriers' own sign, and leave the Fermi level within 0.5 eV of the gap. At 300, 600 and 900 K it is still rising at one of those limits.", "The remaining notes are on the crystal's structure and ground state.", "Learned potentials relaxed some other structures of this formula and put them higher, and DFT didn't calculate them, so one may still be lower."], "on_the_method": {"known_error": "In our only tests with gaps over 1 eV in r²SCAN, on three oxides and TiCoSb, whose gaps reach 2.2 eV, it fell short of all 14 measured coefficients, typically by a third."}}, "run_times": {"this_property": ["r²SCAN+SOC single point with band energies, 7 runs (20 atoms, 36 k-points): from 12 s (bands at 4 k-points) to 64 s (bands at 79 k-points) on 16 vCPUs (AMD EPYC), summing to 4.3 min.", "Gaussian-process model of a hybrid's correction to the bands, 3 runs: 1 to 2 s each on 4 vCPUs (AMD EPYC), summing to 5 s.", "HSE06+SOC single point with band energies, 4 runs (20 atoms, 18 k-points, light settings): from 89 s to 1.7 min (both of those: bands at 9 k-points) on 32 vCPUs (AMD EPYC), summing to 6.4 min.", "BoltzTraP2, band interpolation and Boltzmann transport (20 atoms, 13 bands, 257 irreducible k-points): 4 s on 4 vCPUs (AMD EPYC).", "BoltzTraP2, band interpolation and search for valleys (20 atoms, 13 bands, 257 irreducible k-points): 2 s on 4 vCPUs (AMD EPYC).", "Together these used 4.6 vCPU-hours."]}}